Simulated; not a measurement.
{"material": "amorphous Se", "nominal_atomic_percent": {"Se": 100.0}, "how_its_cells_were_made": "A learned potential (a NEP) cooled 6 melts of about 100 atoms (starting temperature 1200 K) at 0.7 K/ps, under 0.3 GPa, and another, PET-MAD, annealed them. VASP, in r²SCAN+rVV10 without spin, then relaxed each glass's atoms and volume at 0 K. The melts were cooled under a load, which was chosen to bring six trial glasses near their measured densities. So fast a quench leaves more disorder than a real glass has, and the composition may really crystallise or unmix.", "cells": 6, "density": {"method": "The volume that VASP's r²SCAN+rVV10 gave after the learned potential's quench.", "known_error": "It was about 4% under the measured density in 32 chalcogenide glasses and films.", "g_per_cm3": 4.17}, "thermal_conductivity": {"method": "Calculated by the harmonic theory of Allen and Feldman, in r²SCAN+rVV10 without spin, by our plane-wave PAW DFT code. That relaxed each cell's atoms again at its volume, to 0.003 eV/Å, and found its force constants by perturbation theory, at 300 eV and Γ. They were interpolated to 4×4×4 wavevectors, with the long-ranged forces of the Born charges. Those forces are left out in cell 4, where the filled and empty levels at that k-point, which may be a defect's, lie within 0.5 eV, and the levels there are smeared by 0.05 eV. A mode's diffusivity sums its couplings to the others by the heat flux, and we gave that sum's delta function a Gaussian's standard deviation of 0.33 to 0.34 meV, which is four spacings of the lower half of the modes. The modes have Bose–Einstein statistics, and the structure is frozen at every temperature. Anharmonicity, the long free paths of sound waves, any electrons' heat and a film's interfaces are left out.", "known_error": "It usually reads low, and it failed its check on changes. For about 35 chalcogenide glasses and films at room temperature, it gave a median of about 0.75 of the measured value, and 0.6 to 1.15 for eight in ten. Most bulk selenides read about 0.7, as did Ge₂Sb₂Te₅, the best-measured film, while one laboratory's films and two Te-rich glasses mostly read high. It followed the changes among bulk Ge–Ga–Se glasses, but among like tellurides it did worse than assuming none. Other temperatures are unchecked, and many such glasses soften or crystallise below 600 K.", "numerical_tests": "In tests on about ten chalcogenide cells, another k-point moved the value at 300 K by up to 4%, and the recommended 500 eV by about 1% at most. Leaving out the Born charges' forces lowered it by 2 to 6%. VASP's force constants, with our own sum, gave 7% more in one cell. Twice the atoms moved GeSe₂'s by −1 ± 3%.", "cautions": ["Some of these results are doubtful; see the notes after them."], "at_300_k_w_per_m_k": 0.132, "its_standard_error_over_the_cells": 0.003, "by_cell_at_300_k_w_per_m_k": {"1": 0.137, "2": 0.139, "3": 0.133, "4": 0.128, "5": 0.136, "6": 0.121}, "thermal_diffusivity_at_300_k_mm2_per_s": 0.105, "by_temperature_w_per_m_k": {"100 K": 0.123, "150 K": 0.128, "200 K": 0.13, "250 K": 0.132, "300 K": 0.132, "400 K": 0.133, "500 K": 0.133, "600 K": 0.133}, "notes_on_the_results": {"cautions": ["In cells 4 and 5, some interpolated modes away from Γ are imaginary, and are left out."]}}, "minimum_thermal_conductivity": {"method": "Cahill and Pohl's formula, for comparison, with the speeds of sound from Voigt's averages of VASP's r²SCAN+rVV10 elastic constants. For those a learned potential proposed how the ions follow a strain.", "known_error": "It reads high. For about 35 chalcogenides, the value at 300 K was a median 1.3 times the measured one, and 1.1 to 2.1 for eight in ten. Such cells' Young's moduli average about 14% under the measured ones, so the speeds are probably a little low.", "longitudinal_and_transverse_speeds_km_per_s": [1.93, 1.01], "at_300_k_w_per_m_k": 0.22, "at_high_temperature_w_per_m_k": 0.22}, "thermodynamics": {"method": "Our harmonic sums over the same r²SCAN+rVV10 modes of our DFT code, at constant volume.", "known_error": "They weren't checked against measurements. They leave out anharmonicity, expansion, the glass transition and the configurational entropy.", "heat_capacity_j_per_g_k": {"100 K": 0.231, "150 K": 0.269, "200 K": 0.287, "250 K": 0.296, "300 K": 0.302, "400 K": 0.308, "500 K": 0.311, "600 K": 0.312}, "vibrational_entropy_at_300_k_j_per_k_and_mole_of_atoms": 45.4, "zero_point_energy_mev_per_atom": 23.8}, "vibrations": {"method": "Our sums over the same harmonic r²SCAN+rVV10 modes and Allen–Feldman diffusivities of our DFT code, with the cells pooled. A participation ratio is 1 where all atoms share a mode's energy equally.", "known_error": "They weren't checked against measurements. In four cells of various glasses, VASP's wavenumbers agreed within about 5 cm⁻¹ (root mean square). So small a cell describes the lowest band poorly, and overstates a localised mode's participation ratio.", "columns": ["per cent of the modes", "their mean diffusivity in mm²/s", "per cent of the conductivity at 300 K", "their mean participation ratio at Γ", "per cent of the infrared intensity at Γ, by the Born charges of cells 1, 2, 3, 5 and 6"], "by_wavenumber_per_cm": {"0 to 20": [4.6, 0.341, 15.7, 0.47, 0.5], "20 to 40": [13.1, 0.229, 29.8, 0.51, 2.7], "40 to 60": [13.4, 0.163, 21.7, 0.49, 5.6], "60 to 80": [9.9, 0.116, 11.3, 0.44, 6.0], "80 to 100": [8.4, 0.09, 7.4, 0.39, 5.5], "100 to 120": [8.6, 0.074, 6.1, 0.31, 8.1], "120 to 140": [7.4, 0.038, 2.7, 0.21, 7.9], "140 to 160": [1.4, 0.011, 0.1, 0.1, 1.6], "160 to 180": [0.2, 0.003, 0.0, 0.03, 2.5], "180 to 200": [0.6, 0.003, 0.0, 0.04, 1.2], "200 to 220": [5.6, 0.021, 1.1, 0.15, 12.9], "220 to 240": [7.1, 0.026, 1.6, 0.17, 14.7], "240 to 260": [8.8, 0.017, 1.4, 0.16, 13.5], "260 to 280": [9.5, 0.013, 1.1, 0.13, 13.9], "280 to 300": [1.3, 0.003, 0.0, 0.04, 2.6], "300 to 320": [0.1, 0.0, 0.0, 0.02, 0.2], "320 to 340": [0.1, 0.0, 0.0, 0.02, 0.8]}}, "dielectric_response": {"method": "Perturbation theory in r²SCAN+rVV10 by our DFT code, on one shifted k-point, with the ions' part from the harmonic modes at Γ. One soft mode can dominate that part in a cell, so these are medians over cells 1, 2, 3, 5 and 6.", "known_error": "These weren't checked against measurements, and defect levels in a quenched cell's gap can inflate them. In 99 chalcogenide cells the electronic constant was a median 6% above that of a method in VASP, and the static one 9%. In cell 3, the program warned that the k-points may be too few for this response.", "electronic_dielectric_constant": 7.12, "static_dielectric_constant": 8.29, "mean_born_charges_e": {"Se": 0.0}}, "run_times": ["melt and quench on a learned NEP in LAMMPS, and an anneal on PET-MAD-S 1.6, 6 runs (100 atoms): 761 to 1,140 s each on 4 vCPUs (AMD EPYC).", "r²SCAN+rVV10 relaxation, perturbation theory with a field and Allen–Feldman sums in our DFT code, 5 runs (100 atoms): 1,180 to 1,787 s each on 16 vCPUs (AMD EPYC).", "r²SCAN+rVV10 relaxation, perturbation theory and Allen–Feldman sums in our DFT code (100 atoms): 945 s on 16 vCPUs (AMD EPYC)."]}